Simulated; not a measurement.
{"formula": "BeSnAsP", "space_group": "I2_12_12_1", "property": "point defect", "of": {"defect": "Al on Be's site"}, "method": {"name": "HSE06 supercell at one k-point, with the atoms held where r²SCAN left them after a search in PBEsol, and corrected for its size", "program": "VASP 6.6.1, with our DFT code for the band gap and the permittivities, and pydefect 0.10.1 for the correction"}, "notes": ["Charges from +1 to −1 were calculated, in a supercell of 48 atoms whose images lie 10.3 Å apart. There, at one mean-value k-point, away from Γ, VASP relaxed ten defect structures with PBEsol, and then, with r²SCAN, the best at each charge that the defect held. A relaxation stops, often at its first step in the second functional, once it is predicted to gain under 4 meV more in the first or 8 meV in the second, and that gain is counted. One that runs out of steps may have up to 50 meV left. The size correction (after Kumagai and Oba) uses a static permittivity of 12.4 to 12.6 by axis.", "Only the nearest neighbours are listed, so longer bonds may be left out.", "A shallow level's depth isn't the hybrid's own, since the model takes its mass and permittivity from the study in r²SCAN."], "caution": "Some of these results are doubtful; see the notes after them.", "values": {"host_band_gap_eV": 1.38, "stable_charges": [1, 0], "transition_levels": [{"charges": "+1/0", "above_valence_band_eV": 1.35, "below_conduction_band_eV": 0.03, "kind": "shallow donor"}]}, "structure": {"cell": {"a": 5.509, "b": 5.508, "c": 11.087}, "sites": [["Be", "4c", 0, 0.25, 0.1321], ["Sn", "4c", 0, 0.25, 0.6268], ["As", "4b", 0.25, 0.443, 0], ["P", "4a", 0.2026, 0, 0.25]], "relaxed_in": "r²SCAN", "starting_structure": "a calculated one from the Open Quantum Materials Database"}, "ground_state": {"method": "r²SCAN", "program": "our DFT code", "energy_above_hull_meV_per_atom": 8, "magnetic_order": "none"}, "notes_on_the_results": {"notes": ["VASP then ran HSE06 on two of the defect's structures and on the perfect cell, with the atoms held. Those are the states that were stable in r²SCAN or might become so, and the hybrid hasn't tested any other charge. The valence-band top is the perfect cell's highest level, moved by r²SCAN's step from its k-point to the true top, and the gap of 1.4 eV is HSE06's by our DFT code. These values leave out spin–orbit coupling, which narrows the ground state's gap by 0.04 eV.", "As the Fermi level rises through the gap, the defect's charge goes from +1 to 0. (+1/0) is shallow: no deeper state of its electron was found, and a hydrogen-like model with a calculated band mass of 0.33 free-electron masses binds it by roughly 0.029 eV. No negative state was found to be stable in the gap.", "Counting from the valence-band top, the study from r²SCAN's energies, in the same gap, has (+1/0) shallow, about 0.029 eV from the conduction-band bottom by a hydrogen-like model.", "At a charge of +1, it has 2 P at 2.35 Å and 2 As at 2.42 Å, where Be had 2 P at 2.20 Å and 2 As at 2.27 Å.", "In HSE06 some of the charge is in a band at a charge of 0, so that state is left out.", "At a charge of −1 the extra electrons spread widely from each of the search's usual starting structures that settled in PBEsol, whose conduction band lies too low. So four distorted starting structures were relaxed again at a k-point where that band lies 0.37 eV higher. None gave a settled structure with those electrons localised in the gap. A DX centre isn't ruled out.", "These further numbers aren't settled. A state at a charge of 0 isn't counted, since some of the charge is in a band. If it is counted, then by HSE06's own states, at +1 and 0, (+1/0) lies 0.10 eV inside the conduction band. The energy of so spread an electron depends on the cell. At its one k-point, the perfect crystal's lowest empty level lies 0.43 eV above the conduction-band bottom, and the electron gains up to 0.13 eV by exchange with itself.", "The remaining notes are on the crystal's structure and ground state.", "At its size, the gap in r²SCAN is typically 20 to 40% too narrow, by our tests, and can be under half the real one."], "on_the_method": {"known_error": "Twenty donors' levels were 0.13 eV from measured ones on average, but the eight deeper than 0.1 eV were 0.3 off and the worst 1.2."}}, "run_times": {"this_property": ["Our DFT code, r²SCAN single point (8 atoms, 48 k-points): 8 s on 4 vCPUs (AMD EPYC).", "Our DFT code, HSE06 single point with band energies (8 atoms, 5×5×5 k-mesh, bands at 4 k-points): 99 s on 16 vCPUs (AMD EPYC).", "Our DFT code, r²SCAN single point with band energies (8 atoms, 128 k-points, bands at 4 k-points): 10 s on 4 vCPUs (AMD EPYC).", "Our DFT code, r²SCAN DFPT Γ-point phonons, permittivity and Born charges with their ground state (8 atoms, 128 k-points, 432-point k-mesh for the density and further k-points of its own for the field's response): 3.2 min on 16 vCPUs (AMD EPYC).", "pydefect, finite-size charge corrections, 10 runs: 2 to 3 s each on 4 vCPUs, summing to 24 s.", "Its runs, timed or not, include those on the perfect crystal, and the semilocal search for the defect's structures."]}}